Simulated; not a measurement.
{"formula": "Pd2Si", "space_group": "I4/mmm", "property": "relaxed structure and formation energy", "method": {"name": "r²SCAN", "program": "dft", "known_error": "On alloys and other crystals with few anions or none in our tests, it missed measured formation enthalpies by 0.05 eV per atom and volumes by 1.5% on average. Its competing phases and elements may have used one too. Put on one zero, their energies agreed within 0.13 meV per atom in nine of ten, but about one magnetic run in fifty ended in another state."}, "notes": ["A learned potential took the relaxation's first steps, and DFT finished it. No distortion of lower symmetry was looked for, except any that an order of spins or orbitals brings, so the crystal may be unstable against one.", "The hull is built from a list of measured and predicted phases of these elements, in the same method. Most of those were relaxed by a learned potential and then loosely by DFT, which in a few left the potential's cell as it was.", "In our tests the cohesive energies of 22 transition metals missed by 0.4 eV per atom on average, and a compound carries its elements' errors in proportion.", "The states at the Fermi level are averaged over about 0.1 eV.", "The formation energy is relative to fcc Pd (ferromagnetic in r²SCAN, unlike the real metal; the moments lower it by about 10 meV per atom) and diamond Si."], "structure": {"cell": {"a": 3.948, "c": 5.893}, "sites": [["Pd", "4d", 0, 0.5, 0.25], ["Si", "2a", 0, 0, 0]], "relaxed_in": "r²SCAN", "before_relaxation": {"source": "a calculated one from the Alexandria database", "space_group": "I4/mmm", "cell": {"a": 3.988, "c": 5.926}, "sites": [["Pd", "4d", 0, 0.5, 0.25], ["Si", "2a", 0, 0, 0]]}}, "values": {"formation_energy_eV_per_atom": -0.622, "energy_above_hull_meV_per_atom": 61, "cohesive_energy_eV_per_atom": 4.91, "band_gap_eV": 0.0, "states_at_fermi_level_per_eV_per_atom": 0.36, "unenhanced_sommerfeld_coefficient_mJ_per_K2_per_mol_of_atoms": 0.84, "density_g_per_cm3": 8.71, "volume_Å3_per_atom": 15.31, "magnetic_order": "none", "dimensions_of_bonding": 3, "is_polar": false, "nearest_neighbours_Å": {"Pd–Si": 2.46}, "neighbours": {"Pd": "4 Si at 2.46 Å and 6 Pd (4 at 2.79 and 2 at 2.95 Å)", "Si": "8 Pd at 2.46 Å [cube]"}, "shortest_distances_of_other_pairs_Å": {"Si–Si": 3.95}, "lowest_mixture_of_other_formulas": [{"formula": "Pd5Si2", "space_group": "C2/c", "share_of_atoms": 0.718, "formation_energy_eV_per_atom": -0.599, "structure_is_from": "Alexandria"}, {"formula": "Pd6Si5", "space_group": "P2_1/m", "share_of_atoms": 0.282, "formation_energy_eV_per_atom": -0.533, "structure_is_by_analogy": true}], "energy_above_that_mixture_meV_per_atom": -41}, "measured": ["Measured on Pd2Si (P-62m): Sommerfeld coefficient 0.553 mJ/(K²·mol of atoms) (low-temperature specific heat).", "Measured on Pd2Si (P-62m): band gap 0 eV (a metal, no gap).", "Measured on Pd2Si (hexagonal): density 9.462 g/cm³ (large cell with 96 formula units, X-ray density).", "Measured on Pd2Si (P-62m): density 9.59 g/cm³.", "Measured on Pd2Si (hexagonal, large cell, P-62m): density 9.46 g/cm³.", "Measured on Pd2Si (P-62m): formation enthalpy -240 kJ/mol (298 K).", "Measured on SiPd2 (P-62m): volume 13.94 Å³/atom (diffraction)."], "notes_on_the_results": {"notes": ["The crystal lies 61 meV per atom above another structure of this formula, a measured one (COD 9017376) in space group P-62m. That structure has a formation energy of −0.683 eV per atom and 14.1 Å³ per atom, and is listed with 9 atoms in its primitive cell. On its own mesh of k-points, that structure's gap is zero in r²SCAN.", "No lower state came from starting with parallel spins."]}, "run_times": {"relaxation_and_ground_state": ["The learned potential PET-MAD, first guess at the structure, which DFT may not use (3 atoms): 9 s on 4 vCPUs (Intel Xeon).", "r²SCAN single point, 4 runs (3 atoms): from 5 s (200 k-points, spin-polarised) to 9 s (9×9×9 k-mesh, spin-polarised, light settings) on 4 vCPUs (AMD EPYC), summing to 30 s.", "r²SCAN relaxation (3 atoms, 800 k-points, 7 steps): 14 s on 4 vCPUs (AMD EPYC).", "r²SCAN relaxation (3 atoms, 17×17×17 k-mesh, 4 steps): 10 s on 16 vCPUs (AMD EPYC).", "r²SCAN single point with band energies (3 atoms, 10×10×10 k-mesh, bands at 424 k-points): 9 s on 4 vCPUs (AMD EPYC).", "Together these used 6.8 vCPU-minutes."]}}